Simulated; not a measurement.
{"formula": "Ti2RhPtAl2", "space_group": "P-6m2", "property": "electric field gradients and quadrupole couplings", "method": {"name": "r²SCAN", "program": "dft", "known_error": "These runs use the DFT code's usual PAW data, as the ground state did."}, "notes": ["The gradients are for atoms at rest. Vzz is the tensor's principal value of largest size. A coupling is the size of eQVzz/h, for the isotope's tabulated quadrupole moment Q (Stone, IAEA, INDC(NDS)-0833, 2021). A site's number counts its element's sites in the structure's order.", "Spin–orbit coupling is left out, which can move the gradients at and beside Pt. In our tests it moved some heavy elements' by next to nothing, and Bi's in Bi₂Se₃ by over half.", "At Ti, Rh, Al1 and Al2, a coarser mesh of k-points may change the gradient by up to a quarter, or by 0.04 × 10²¹ V/m² where it is small.", "We haven't compared a gradient at Pt with measurement, so the known error doesn't cover it."], "caution": "The crystal's structure or ground state is in some doubt; see the notes after the results.", "values": {"sites": {"Ti": {"Vzz_1e21_V_per_m2": -1.88, "asymmetry": 0.0, "isotope": "49Ti", "quadrupole_coupling_size_MHz": 11.3, "highest_NQR_line_MHz": 2.41}, "Rh": {"Vzz_1e21_V_per_m2": 8.24, "asymmetry": 0.03}, "Pt": {"Vzz_1e21_V_per_m2": 22.7, "asymmetry": 0.01, "Vzz_axis": "along c (towards a neighbouring Al)"}, "Al1": {"Vzz_1e21_V_per_m2": 1.77, "asymmetry": 0.01, "isotope": "27Al", "quadrupole_coupling_size_MHz": 6.26, "highest_NQR_line_MHz": 1.88}, "Al2": {"Vzz_1e21_V_per_m2": 3.1, "asymmetry": 0.05, "isotope": "27Al", "quadrupole_coupling_size_MHz": 11.0, "highest_NQR_line_MHz": 3.29}}}, "structure": {"cell": {"a": 4.41, "c": 5.34}, "sites": [["Ti", "2g", 0, 0, 0.2406], ["Rh", "1c", "1/3", "2/3", 0], ["Pt", "1f", "2/3", "1/3", 0.5], ["Al", "1d", "1/3", "2/3", 0.5], ["Al", "1e", "2/3", "1/3", 0]], "relaxed_in": "r²SCAN", "starting_structure": "a calculated one from the Open Quantum Materials Database"}, "ground_state": {"method": "r²SCAN", "program": "dft", "energy_above_hull_meV_per_atom": 48, "magnetic_order": "ferrimagnetic", "kind_of_order_is_decided_in_this_method": false}, "notes_on_the_results": {"notes": ["Among the atoms of Pt, Vzz lies along 2 different directions.", "By Löwdin's projections in the DFT code, Pt's d orbitals hold 8.99 electrons, and dxy + dx²−y² − (dxz + dyz)/2 − dz² is −0.05, with z along the axis of Vzz. These counts move charge from anions to cations, so they compare only between sites with like neighbours, and to about 0.03 electron. A positive imbalance makes Vzz more positive, but uneven p orbitals, which aren't counted, often outweigh it.", "The gradient at Pt is what is left of large parts that cancel.", "The gradients are those of the magnetic state, whose order, uneven filling of the orbitals or slight distortion can give a site a gradient or an asymmetry that the structure's symmetry forbids. Where it makes a site's atoms differ, the largest is given. Vzz runs from −1.88 to −0.81 at Ti, from +7.83 to +8.24 at Rh and from +2.92 to +3.10 at Al2. An NQR line leaves out the hyperfine field of that order, which would split it.", "The remaining notes are on the crystal's structure and ground state.", "Only some starts reach its moments, and DFT often gives such a metal moments that the real one lacks, so this one's may not be real.", "In its magnetic order, a distortion shifts atoms by up to 0.02 Å, which is averaged out in the structure that is given."]}, "run_times": {"this_property": ["r²SCAN single point with electric field gradients (12 atoms, 1,080 k-points, spin-polarised): 3.7 min on 16 vCPUs (Intel Xeon).", "r²SCAN single point with electric field gradients on a coarser k-mesh as a check (12 atoms, 540 k-points, spin-polarised): 4.8 min on 4 vCPUs (Intel Xeon).", "r²SCAN single point (12 atoms, 864 k-points, spin-polarised): 74 s on 16 vCPUs (AMD EPYC).", "Together these used 98 vCPU-minutes."]}}